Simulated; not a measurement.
{"formula": "NaLi2Np3Se6", "space_group": "C2/m", "property": "magnetic ground state among collinear orders", "method": {"name": "r²SCAN", "program": "dft", "known_error": "On compounds of Ce, Yb and the actinides in our tests, it told rightly whether a magnet has a net moment or is an antiferromagnet in 29 of 41, and gave moments to 30 of 43 that have no magnetic order."}, "notes": ["The moments are spins alone, and a site's is that within a sphere whose radius is about 0.4 of its atom's shortest bond.", "A label such as Np1 counts that element's sites, in the structure's order.", "The values with spin–orbit coupling rest on a further run, with no atom moved and the spins started along c. All the others leave it out. A small change in an actinide's spin doesn't show that the coupling matters little.", "A partly filled 5f shell has several states in r²SCAN, and a calculation can end in one that is up to 0.1 eV per atom above the lowest, with another gap and another ranking of the magnetic orders.", "The moments on neptunium are the spins alone, without the orbital moment, which opposes the spin and is usually as large or larger. The real moments on neptunium, and their order, may be quite different, or they may vanish.", "The fillings of the 5f orbitals in these states weren't compared, so some of the difference between them may not be a coupling of the spins.", "r²SCAN puts the filled 5f levels of neptunium too high and the empty ones too low, so the real gap may be much wider than r²SCAN's.", "With spin–orbit coupling a gap in r²SCAN is usually too narrow, so it needn't be nearer the real one than the gap without."], "caution": "Some of these results are doubtful; see the notes after them.", "structure": {"cell": {"a": 17.995, "b": 4.236, "c": 8.212, "beta": 101.28}, "sites": [["Na", "2a", 0, 0, 0], ["Li", "4i", 0.3328, 0, 0.6652], ["Np", "2c", 0, 0, 0.5], ["Np", "4i", 0.3333, 0, 0.1682], ["Se", "4i", 0.1676, 0, 0.5823], ["Se", "4i", 0.1682, 0, 0.0831], ["Se", "4i", 0.4991, 0, 0.7451]], "relaxed_in": "r²SCAN", "starting_structure": "a calculated one from the Alexandria database"}, "values": {"magnetic_order": "ferrimagnetic", "kind_of_order_is_decided_in_this_method": false, "net_moment_μB_per_formula_unit": 4.0, "magnetisation_T": 0.15, "site_moments_μB": {"Np1": 3.72, "Np2": [3.72, -3.72], "Se1": [0.01, -0.01], "Se3": [-0.01, -0.04]}, "with_spin_orbit": {"sizes_of_spin_moments_μB": {"Np": 3.56}, "net_spin_moment_μB_per_formula_unit": 3.88}, "without_it_on_the_same_k_points": {"sizes_of_spin_moments_μB": {"Np": 3.72}, "net_spin_moment_μB_per_formula_unit": 4.0}, "list_of_orders": [{"order": "the ground state's order (spins opposed in half of the Np1–Np2 pairs at 4.21 Å and half of the Np2–Np2 pairs at 4.23 Å)", "energy_meV_per_magnetic_atom": -125}, {"order": "spins opposed in half of the Np1–Np2 pairs at 4.21 Å, 3/4 of the Np2–Np2 pairs at 4.23 Å and none of the Np1–Np2 pairs at 7.06 Å", "energy_meV_per_magnetic_atom": -123}, {"order": "spins opposed in half of the Np1–Np2 pairs at 4.21 Å, 3/4 of the Np2–Np2 pairs at 4.23 Å and all of the Np1–Np2 pairs at 7.06 Å", "energy_meV_per_magnetic_atom": -122}, {"order": "spins opposed in all of the Np1–Np2 pairs at 4.21 Å and none of the Np2–Np2 pairs at 4.23 Å", "energy_meV_per_magnetic_atom": -121}, {"order": "parallel spins", "energy_meV_per_magnetic_atom": 0}]}, "ground_state": {"method": "r²SCAN", "program": "dft", "energy_above_hull_meV_per_atom": 15}, "notes_on_the_results": {"notes": ["By their coarse meshes of k-points, the list's energies can be several meV off.", "The magnetic order is undecided, since the lowest states are too close to rank with confidence. One of them has opposed spins and no net moment, and the values are for another. Spins are opposed in half of the Np1–Np2 pairs at 4.21 Å and in half of the Np2–Np2 pairs at 4.23 Å.", "This is the lowest state found from 13 collinear starts. The list's distances and energies, per Np, are from rougher runs with fewer k-points, on the structure relaxed from parallel spins. With the full k-points, this state lies 123 meV per Np below parallel spins. Relaxing the crystal in its magnetic order failed or led to another order, so its structure is not its own minimum. The list leaves out further states, from −0.1 up."]}}